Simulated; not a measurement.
{"formula": "La3CoSb", "space_group": "Pnma", "property": "altermagnetism and spin splitting", "method": {"name": "r²SCAN+rVV10", "program": "dft", "known_error": "Its classing of a given order agreed with a second analysis for all 137 antiferromagnets in our tests, so it is as sure as the calculated order and structure."}, "notes": ["In the calculated order, spins are parallel out to 4.71 Å, and opposed in all of the Co–Co pairs at 6.21 Å and in half at 6.91 Å. The real crystal's pattern can be another.", "The values leave out spin–orbit coupling.", "The remaining notes are on the crystal's structure and ground state.", "r²SCAN puts the magnetic metals Cr, Fe and Co too low in energy beside many of their compounds, so one that has been made can seem unstable, most of all where that element is among its competing phases."], "caution": "The crystal's structure or ground state is in some doubt; see the notes after the results.", "structure": {"cell": {"a": 8.327, "b": 4.712, "c": 14.899}, "sites": [["La", "4c", 0.0392, 0.25, 0.0958], ["La", "4c", 0.1447, 0.25, 0.5063], ["La", "4c", 0.2909, 0.25, 0.7938], ["Co", "4c", 0.175, 0.25, 0.935], ["Sb", "4c", 0.4216, 0.25, 0.1796]], "relaxed_in": "r²SCAN+rVV10", "starting_structure": "a calculated one from the Alexandria database"}, "values": {"is_altermagnet": false, "largest_spin_moment_within_a_sphere_μB": 0.27}, "ground_state": {"method": "r²SCAN+rVV10", "program": "dft", "energy_above_hull_meV_per_atom": 11, "magnetic_order": "antiferromagnetic"}, "notes_on_the_results": {"notes": ["It isn't an altermagnet, since a translation takes one spin's atoms to the other's, which makes the two spins' bands the same at every k-point. None of the orders that were searched is one.", "The remaining notes are on the crystal's structure and ground state.", "Only some starts reach its moments, and DFT often gives such a metal moments that the real one lacks, so this one's may not be real."]}}